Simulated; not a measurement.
{"film": "borosilicate glass with four B to 15 Si", "guest": "Zn", "charge": "0", "method": "Plane-wave PAW DFT in our DFT code, at Γ, in fixed periodic cells with one added atom of the guest. Many starts were proposed by a learned potential, and r²SCAN found every structure here, with a cutoff of 330 eV, coarse grids and a held total spin. Energies are single points at those structures, with a free spin and the program's search for lower electronic states, in r²SCAN, r²SCAN+rVV10 and PBEsol at 570 eV, and in HSE06 and DD-PBE0 at 510 eV. (The cutoffs are smooth, and the program's warnings quote their upper ends, 10% higher.) Another method may prefer another site, spin or path than r²SCAN's. DD-PBE0 is PBE0 with 1/ε∞ of exact exchange, here 0.47. A full shell with a wide gap was tested for a magnetic state only in r²SCAN. There is no spin–orbit coupling, and no thermal or zero-point term. A cell's highest filled and lowest empty Kohn–Sham levels are given where they lie at the guest, shifted for its images, which can put them outside the gap.", "cells": "The film is modelled by 5 periodic cells, with no surface, which were chosen from 12 for a low energy and a wide gap. Each was built from chosen groups, with no dangling bond, by Wooten, Winer and Weaire's bond switching on our own rough springs, at a chosen 2.12 g/cm³, so its chemistry is assumed, and a deposited film has more defects. The learned potential PET-MAD-S 1.6 then relaxed each, with or without a brief anneal, and kept whichever of 40 or more local disturbances lowered it, and r²SCAN+rVV10 relaxed it to zero stress. This record uses 2 of them.", "check_against_measurements": "This film and charge haven't been checked. In the method's main check, which it missed, singly charged ions' barriers in SiO₂ and As₂Se₃ were about a quarter too low. Six looser comparisons were from 56% too low to 31% too high, and four disputed or doubtful measurements were missed by factors of 2 to 9.", "known_errors": "Cells' barriers scatter by a median 21% of their mean. A missed chain leaves a barrier too high, and a missed site too low. Searched twice as hard from another seed, 11 barriers under 2.8 eV moved by a mean of 7% (37% at worst). Higher ones are usually too high: 11 moved by a mean of 12% (39% at worst), mostly downwards. The RPA, at r²SCAN's structures, differed from 113 full shells' barriers by a mean of 4%, and VASP's r²SCAN from 14 barriers by 1%. In cells four times as large, 9 barriers at charge +1 moved by a mean of 1.4%, and 3 other saddles weren't found again. Real films have rarer and deeper traps, and other defects, than a few small cells do.", "film_alone": {"atoms_in_a_cell": {"Si": 30, "B": 8, "O": 72}, "density_g_per_cm3": 2.11, "r²SCAN_permittivity_at_Γ_as_a_median_of_three_cells": {"static": 3.62, "optical": 2.11}, "gap_at_Γ_eV": {"r²SCAN": 6.36, "r²SCAN+rVV10": 6.22, "PBEsol": 5.68, "HSE06": 7.48, "DD-PBE0": 10.54}}, "definitions": "A cell's barrier is the highest top on the lowest chain of hops found that takes the guest from its lowest site to a site at least 10 Å away, and counts from the lowest site. The search, in r²SCAN, pulled the guest from the low sites in many directions, ran elastic bands between some of them, converged the saddles that mattered, and relaxed to both sides of each. The other methods were run only at the first site and r²SCAN's one or two highest tops, so they can miss their own highest. It's that atom's own barrier, with no field and no other defect. The charge is the whole cell's, and the barrier has no correction for its images. The film's strain energy is that of its atoms as they stand, with the guest taken away, over the untouched film. Its lasting change compares the last site with the first, each emptied and relaxed. Two of the film's atoms count as bonded up to 0.33 Å over their covalent radii's sum, unless both are Si, Ge, B or P and they share two or more N, O or C neighbours. A bond is listed as broken or made only if their distance also changes by over 0.5 Å, and a metal's contacts with metals, Si or Ge aren't listed.", "this_charge's_mean_energy_over_the_stablest_at_mid-gap_eV": {"r²SCAN": 0.0, "HSE06": 0.0}, "mean_barrier_eV": {"r²SCAN": 1.0, "r²SCAN+rVV10": 0.96, "PBEsol": 0.81, "HSE06": 1.21, "DD-PBE0": 1.25}, "methods_spread_percent_of_r²SCAN's": 44, "methods_agree_on_the_cells'_order": true, "rates": {"about": "log₁₀ of the rate a second of such a move, from each method's mean barrier, with an assumed prefactor of 10¹³ a second, no field, and the film and the charge unchanged. An error of 0.2 eV is 1.5 powers of ten at 400 °C.", "100 °C": {"r²SCAN": -0.5, "r²SCAN+rVV10": 0.0, "PBEsol": 2.1, "HSE06": -3.3, "DD-PBE0": -3.9, "r²SCAN's_slowest_and_fastest_cells": [-3.9, 2.8]}, "400 °C": {"r²SCAN": 5.5, "r²SCAN+rVV10": 5.8, "PBEsol": 6.9, "HSE06": 3.9, "DD-PBE0": 3.6, "r²SCAN's_slowest_and_fastest_cells": [3.7, 7.3]}}, "by_cell": {"cell 1": {"search": "131 pulls and 4 bands met 31 sites and 4 converged saddles, in 4,257 force calls, of which the last 3,616 gained little or nothing.", "barrier_eV": {"r²SCAN": 0.76, "r²SCAN+rVV10": 0.73, "PBEsol": 0.61, "HSE06": 0.91, "DD-PBE0": 0.91}, "r²SCAN": {"lowest_site": {"film's_bonds_changed": "none", "neighbours_Å": "none (the nearest is O at 3.58)", "guest's_Bader_charge_e": 0.08, "cell's_moment_μB": 0, "highest_filled_level": {"over_the_film's_valence_edge_eV": 2.17, "share_on_the_guest": 0.85}, "film's_strain_energy_eV": 0.0, "atoms_within_3.6_Å_of_the_guest_xyz": "O -3.10 1.79 -0.10"}, "highest_top": {"distance_from_the_lowest_site_Å": 5.4, "film's_bonds_changed_since_then": "none", "neighbours_Å": "none (the nearest is O at 2.64)", "guest's_Bader_charge_e": 0.13, "cell's_moment_μB": 0, "highest_filled_level": {"over_the_film's_valence_edge_eV": 2.61, "share_on_the_guest": 0.7}, "film's_strain_energy_eV": 0.28, "atoms_within_3.6_Å_of_the_guest_xyz": "O -0.47 0.97 -2.41; B 0.88 -1.51 2.06; O -0.46 -1.56 2.31; O 0.62 2.73 -0.82; O 1.64 -0.45 2.48; O 0.55 -1.49 -2.74; Si -0.50 2.51 -1.93; O 1.49 -2.57 1.46; Si -0.53 -0.40 -3.26; O -3.32 -1.14 -0.79"}, "hops": [{"top_eV": 0.76, "neighbours_at_the_top_Å": "none (the nearest is O at 2.64)", "next_site_eV": 0.16, "neighbours_there_Å": "none (the nearest is O at 3.14)", "guest_moves_Å": 7.7, "film's_largest_move_Å": 0.2, "lesser_sites_passed": 1}, {"top_eV": 0.36, "neighbours_at_the_top_Å": "none (the nearest is O at 2.67)", "next_site_eV": 0.36, "neighbours_there_Å": "none (the nearest is O at 2.68)", "guest_moves_Å": 2.4, "film's_largest_move_Å": 0.2}], "film's_bonds_changed_at_the_end": "none", "lasting_change_in_the_film_eV": 0.0}}, "cell 2": {"search": "123 pulls and 4 bands met 30 sites and 4 converged saddles, in 4,693 force calls, of which the last 3,793 gained little or nothing.", "barrier_eV": {"r²SCAN": 1.25, "r²SCAN+rVV10": 1.19, "PBEsol": 1.01, "HSE06": 1.52, "DD-PBE0": 1.6}, "r²SCAN": {"lowest_site": {"film's_bonds_changed": "none", "neighbours_Å": "none (the nearest is O at 3.50)", "guest's_Bader_charge_e": 0.07, "cell's_moment_μB": 0, "highest_filled_level": {"over_the_film's_valence_edge_eV": 2.0, "share_on_the_guest": 0.88}, "film's_strain_energy_eV": 0.0, "atoms_within_3.6_Å_of_the_guest_xyz": "O -0.41 -3.47 0.08"}, "highest_top": {"distance_from_the_lowest_site_Å": 5.2, "film's_bonds_changed_since_then": "none", "neighbours_Å": "none (the nearest is O at 2.51)", "guest's_Bader_charge_e": 0.14, "cell's_moment_μB": 0, "highest_filled_level": {"over_the_film's_valence_edge_eV": 3.1, "share_on_the_guest": 0.66}, "film's_strain_energy_eV": 0.45, "atoms_within_3.6_Å_of_the_guest_xyz": "O 1.69 0.46 1.80; O 1.10 -2.27 -0.93; O -1.87 0.89 -1.79; O -2.34 1.64 0.69; O -0.34 -1.02 -2.84; O -0.71 1.14 2.78; Si -2.15 2.15 -0.81; O 1.73 -2.20 1.65; Si 0.88 1.43 2.83; Si -1.05 0.40 -3.10; Si 1.09 -3.12 0.47; Si 2.62 -0.88 1.94; Si 0.53 -2.31 -2.45; O -0.93 3.22 -0.88; Si -2.05 1.89 2.25; B 1.26 1.80 -2.83"}, "hops": [{"top_eV": 1.25, "neighbours_at_the_top_Å": "none (the nearest is O at 2.51)", "next_site_eV": 0.11, "neighbours_there_Å": "none (the nearest is O at 3.24)", "guest_moves_Å": 8.4, "film's_largest_move_Å": 0.2, "lesser_sites_passed": 2}, {"top_eV": 1.2, "neighbours_at_the_top_Å": "none (the nearest is O at 2.56)", "next_site_eV": 0.49, "neighbours_there_Å": "none (the nearest is O at 2.95)", "guest_moves_Å": 7.2, "film's_largest_move_Å": 0.6, "lesser_sites_passed": 1}], "film's_bonds_changed_at_the_end": "none", "lasting_change_in_the_film_eV": 0.0}}}, "run_times": ["further relaxations at one charge, in r²SCAN at the searches' cutoff, in our DFT code, 2 runs (111 atoms): 1,979 to 5,518 s each on 8 vCPUs (Intel Xeon).", "a stretch of the search for hops, in r²SCAN at the searches' cutoff, in our DFT code, 3 runs (111 atoms): 931 to 7,318 s each on 16 vCPUs (AMD EPYC, Intel Xeon).", "single points in r²SCAN, with the search for lower states, in our DFT code, 4 runs (110 to 111 atoms): 116 to 1,310 s each on 8 vCPUs (AMD EPYC, Intel Xeon).", "single points in r²SCAN, then r²SCAN+rVV10, then PBEsol, with the search for lower states, in our DFT code, 5 runs (111 atoms): 68 to 330 s each on 8 vCPUs (AMD EPYC, Intel Xeon).", "single points in HSE06, then DD-PBE0, with the search for lower states, in our DFT code, 5 runs (111 atoms): 15 to 20 s each on one H100.", "relaxations of the film with the guest taken out, in r²SCAN at the searches' cutoff, in our DFT code, 2 runs (110 atoms): 266 to 522 s each on 4 vCPUs (Intel Xeon)."]}